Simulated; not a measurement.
{"formula": "SiC", "space_group": "P6_3mc", "property": "surface energy and band edges", "of": {"face": "(1 0 -1 3)", "terminations": ["SiC, with C at 0.15 Å beneath it as cut", "SiC, with Si at 0.15 Å beneath it as cut"]}, "method": {"name": "r²SCAN on a slab", "program": "our DFT code"}, "notes": ["The cut breaks 17.7 Si–C (1.88 to 1.89 Å) bonds per nm², for the two new faces together.", "The slab's two sides differ, so its energy and stress are their means, and any pair of numbers is in the order of the terminations.", "The slab is bare and stoichiometric. A learned potential (PET-OMat) chose its cut.", "The remaining notes are on the crystal's structure and ground state.", "A crystal with this formula and space group has been made, but this one began from another, predicted structure, and needn't have the same arrangement of atoms.", "The gap in r²SCAN is typically 20 to 30% too narrow, by our tests."], "caution": "Some of these results are doubtful; see the notes after them.", "values": {"mean_surface_energy_J_per_m2": null, "ionisation_energy_eV": null, "electron_affinity_eV": null}, "structure": {"cell": {"a": 3.078, "c": 10.076}, "sites": [["Si", "2a", 0, 0, 0], ["Si", "2b", "1/3", "2/3", 0.25], ["C", "2a", 0, 0, 0.1874], ["C", "2b", "1/3", "2/3", 0.4381]], "relaxed_in": "r²SCAN", "starting_structure": "a calculated one from the Alexandria database", "slab": {"atoms": 64, "thickness_A": 16.7, "surface_cell": {"a": 3.08, "b": 12.96, "gamma": 83.2}}}, "ground_state": {"method": "r²SCAN", "program": "our DFT code", "energy_above_hull_meV_per_atom": 0, "magnetic_order": "none"}, "notes_on_the_results": {"notes": ["As cut, the slab has an electric field inside, from a polar cut or from charge that passes between its sides, and it wasn't relaxed. Another termination of this face needn't have one. Such a field tilts a slab's levels, and makes its energy depend on its thickness. So its figures are unreliable, and none is given as a value.", "The remaining notes are on the crystal's structure and ground state.", "Another structure of this formula is level with the crystal within the error of its estimate. The estimate rests on a stored DFT result in VASP's r²SCAN, shifted by a fit to the scale of our DFT code's r²SCAN. Only the shift depends on a structure that a learned potential relaxed."], "on_the_method": {"known_error": "None applies, since it gives no value."}}, "run_times": {"this_property": ["The learned potential PET-OMat, first guess at the structure, which DFT may not use (8 atoms): 12 s on 4 vCPUs (AMD EPYC).", "The learned potential PET-OMat, screening and relaxations of candidate slabs, 5 runs (at most 128 atoms): from 30 s (1 face) to 6.2 min (14 faces) on 16 vCPUs (AMD EPYC), summing to 11 min.", "Our DFT code, r²SCAN relaxation in a fixed cell, 4 runs (cell with vacuum): from 32 s (32 atoms, 12 k-points, 5 steps) to 71 s (88 atoms, 8 k-points, 4 steps) on 16 vCPUs (AMD EPYC), summing to 3.1 min.", "Our DFT code, r²SCAN single point, 14 runs: from 1 s (8 atoms, 147 k-points) to 68 s (8 atoms, 2,808 k-points) on 4 vCPUs (AMD EPYC), summing to 4.0 min.", "Our DFT code, r²SCAN single point, 12 runs: from 12 s (24 atoms, 324 k-points, cell with vacuum) to 5.8 min (96 atoms, 54 k-points, cell with vacuum) on 16 vCPUs (AMD EPYC), summing to 17 min.", "Our DFT code, r²SCAN single point with band energies, 2 runs (cell with vacuum): 69 s (48 atoms, 30 k-points, bands at 23 k-points) and 73 s (88 atoms, 8 k-points, bands at 18 k-points) on 16 vCPUs.", "Our DFT code, r²SCAN single point with band energies, 2 runs (8 atoms, bands at 1 k-point): 2 s (192 k-points) and 2 s (98 k-points) on 4 vCPUs (AMD EPYC).", "Our DFT code, HSE06 single point, 3 runs: from 10 s (8 atoms, 192 k-points) to 6.9 min (56 atoms, 6 k-points, cell with vacuum) on 16 vCPUs, summing to 10 min.", "Together these used 12 vCPU-hours.", "These runs were for 7 cuts of its faces together."]}}